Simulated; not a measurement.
{"series": "Core levels after adsorption of pyrrole on amorphous SiO₂", "what_changes": "how the surface is ended", "about": "These values are gathered from the members' own records, and the series may have further members that aren't given here. A pair of members is compared in the methods that have both. The methods disagree on it if two put it in opposite orders, each by more than any stated margin, and it's otherwise too close to tell if one is within that margin. Signs are counted likewise. A percentage is null where the mean size is within the margin. Agreement between methods doesn't show that they're right.", "quantities": [{"quantity": "N 1s binding energy from the clean face's vacuum level, in eV", "methods_and_checks": ["Plane-wave PAW DFT in VASP 6.6.1, as the difference of total energies with and without a core hole, corrected on a surface for the hole's periodic images. Each functional takes the same structure, which r²SCAN+rVV10 in our DFT code relaxed, mostly from a learned potential's proposal. Each element's binding energies are tied to one measured line, so the functionals' agreement on their size shows little, and it's their changes between members that test them. The runs have a frozen core, and on our test molecules r²SCAN's 2p shifts of Al, Si, P and S were on average 6 to 7% larger than all-electron PySCF's, by up to 0.6 eV, and some metals' were off by as large a share or more. A small shift whose initial- and final-state parts nearly cancel can be off by a larger one. A member with unlike atoms of an element gives the sort that its note names. Unless the quantity names an element, that atom can be of another element from one member to the next, as the one that binds comes first. Outside metals each face has its own zero, its vacuum level, so a change of binding energy between faces includes that of their potentials, and spectra wouldn't show it as it stands. Members can differ in their site and coverage, and their own records have the known errors."], "members": [{"member": "amorphous SiO₂ with 4.1 OH per nm²", "note": "1s of N in pyrrole (which has no bond to the surface), bonded to H and 2 C; its sort is unchecked against measurements", "r²SCAN": 405.57, "HSE06": 405.58, "PBEsol": 405.57}, {"member": "dried amorphous SiO₂, with strained, exposed Si and 1.4 free OH per nm²", "note": "1s of N in pyrrole, bonded to H and 2 C; its sort is unchecked against measurements", "r²SCAN": 407.2, "HSE06": 407.28, "PBEsol": 407.2}], "agreement": {"margin": 0.1, "all methods": {"on_each_member's_sign": {"agree": 2, "disagree": 0}, "on_each_pair's_order": {"agree": 1, "disagree": 0}}, "HSE06 against r²SCAN": {"on_each_member's_sign": {"agree": 2, "disagree": 0}, "on_each_pair's_order": {"agree": 1, "disagree": 0}, "mean_difference": 0.045, "mean_absolute_difference_as_percent_of_the_mean_size": 0.0, "mean_absolute_difference_in_changes_between_members_as_percent_of_their_mean_size": 4.3}, "PBEsol against r²SCAN": {"on_each_member's_sign": {"agree": 2, "disagree": 0}, "on_each_pair's_order": {"agree": 1, "disagree": 0}, "mean_difference": 0.0, "mean_absolute_difference_as_percent_of_the_mean_size": 0.0, "mean_absolute_difference_in_changes_between_members_as_percent_of_their_mean_size": 0.0}}}, {"quantity": "shift from free pyrrole's N bonded to H and 2 C, in eV", "methods_and_checks": ["Plane-wave PAW DFT in VASP 6.6.1, as the difference of total energies with and without a core hole, corrected on a surface for the hole's periodic images. Each functional takes the same structure, which r²SCAN+rVV10 in our DFT code relaxed, mostly from a learned potential's proposal. Each element's binding energies are tied to one measured line, so the functionals' agreement on their size shows little, and it's their changes between members that test them. The runs have a frozen core, and on our test molecules r²SCAN's 2p shifts of Al, Si, P and S were on average 6 to 7% larger than all-electron PySCF's, by up to 0.6 eV, and some metals' were off by as large a share or more. A small shift whose initial- and final-state parts nearly cancel can be off by a larger one. A member with unlike atoms of an element gives the sort that its note names. Unless the quantity names an element, that atom can be of another element from one member to the next, as the one that binds comes first. Outside metals each face has its own zero, its vacuum level, so a change of binding energy between faces includes that of their potentials, and spectra wouldn't show it as it stands. Members can differ in their site and coverage, and their own records have the known errors."], "members": [{"member": "amorphous SiO₂ with 4.1 OH per nm²", "note": "1s of N in pyrrole (which has no bond to the surface), bonded to H and 2 C; counted from free pyrrole's N bonded to H and 2 C; its sort is unchecked against measurements", "r²SCAN": -0.6, "HSE06": -0.6, "PBEsol": -0.67}, {"member": "dried amorphous SiO₂, with strained, exposed Si and 1.4 free OH per nm²", "note": "1s of N in pyrrole, bonded to H and 2 C; counted from free pyrrole's N bonded to H and 2 C; its sort is unchecked against measurements", "r²SCAN": 1.02, "HSE06": 1.1, "PBEsol": 0.95}], "agreement": {"margin": 0.1, "all methods": {"on_each_member's_sign": {"agree": 2, "disagree": 0}, "on_each_pair's_order": {"agree": 1, "disagree": 0}}, "HSE06 against r²SCAN": {"on_each_member's_sign": {"agree": 2, "disagree": 0}, "on_each_pair's_order": {"agree": 1, "disagree": 0}, "mean_difference": 0.04, "mean_absolute_difference_as_percent_of_the_mean_size": 4.9, "mean_absolute_difference_in_changes_between_members_as_percent_of_their_mean_size": 4.9}, "PBEsol against r²SCAN": {"on_each_member's_sign": {"agree": 2, "disagree": 0}, "on_each_pair's_order": {"agree": 1, "disagree": 0}, "mean_difference": -0.07, "mean_absolute_difference_as_percent_of_the_mean_size": 8.6, "mean_absolute_difference_in_changes_between_members_as_percent_of_their_mean_size": 0.0}}}, {"quantity": "C 1s binding energy from the clean face's vacuum level, in eV", "methods_and_checks": ["Plane-wave PAW DFT in VASP 6.6.1, as the difference of total energies with and without a core hole, corrected on a surface for the hole's periodic images. Each functional takes the same structure, which r²SCAN+rVV10 in our DFT code relaxed, mostly from a learned potential's proposal. Each element's binding energies are tied to one measured line, so the functionals' agreement on their size shows little, and it's their changes between members that test them. The runs have a frozen core, and on our test molecules r²SCAN's 2p shifts of Al, Si, P and S were on average 6 to 7% larger than all-electron PySCF's, by up to 0.6 eV, and some metals' were off by as large a share or more. A small shift whose initial- and final-state parts nearly cancel can be off by a larger one. A member with unlike atoms of an element gives the sort that its note names. Unless the quantity names an element, that atom can be of another element from one member to the next, as the one that binds comes first. Outside metals each face has its own zero, its vacuum level, so a change of binding energy between faces includes that of their potentials, and spectra wouldn't show it as it stands. Members can differ in their site and coverage, and their own records have the known errors."], "members": [{"member": "amorphous SiO₂ with 4.1 OH per nm²", "note": "1s of C in pyrrole (which has no bond to the surface), bonded to H, N and C; its sort is unchecked against measurements", "r²SCAN": 290.36, "HSE06": 290.41, "PBEsol": 290.38}, {"member": "dried amorphous SiO₂, with strained, exposed Si and 1.4 free OH per nm²", "note": "1s of C in pyrrole, bonded to H, N and C, and to Si of the surface; its sort is unchecked against measurements", "r²SCAN": 292.09, "HSE06": 292.15, "PBEsol": 292.15}], "agreement": {"margin": 0.1, "all methods": {"on_each_member's_sign": {"agree": 2, "disagree": 0}, "on_each_pair's_order": {"agree": 1, "disagree": 0}}, "HSE06 against r²SCAN": {"on_each_member's_sign": {"agree": 2, "disagree": 0}, "on_each_pair's_order": {"agree": 1, "disagree": 0}, "mean_difference": 0.055, "mean_absolute_difference_as_percent_of_the_mean_size": 0.0, "mean_absolute_difference_in_changes_between_members_as_percent_of_their_mean_size": 0.6}, "PBEsol against r²SCAN": {"on_each_member's_sign": {"agree": 2, "disagree": 0}, "on_each_pair's_order": {"agree": 1, "disagree": 0}, "mean_difference": 0.04, "mean_absolute_difference_as_percent_of_the_mean_size": 0.0, "mean_absolute_difference_in_changes_between_members_as_percent_of_their_mean_size": 2.3}}}, {"quantity": "shift from free pyrrole's C bonded to H, N and C, in eV", "methods_and_checks": ["Plane-wave PAW DFT in VASP 6.6.1, as the difference of total energies with and without a core hole, corrected on a surface for the hole's periodic images. Each functional takes the same structure, which r²SCAN+rVV10 in our DFT code relaxed, mostly from a learned potential's proposal. Each element's binding energies are tied to one measured line, so the functionals' agreement on their size shows little, and it's their changes between members that test them. The runs have a frozen core, and on our test molecules r²SCAN's 2p shifts of Al, Si, P and S were on average 6 to 7% larger than all-electron PySCF's, by up to 0.6 eV, and some metals' were off by as large a share or more. A small shift whose initial- and final-state parts nearly cancel can be off by a larger one. A member with unlike atoms of an element gives the sort that its note names. Unless the quantity names an element, that atom can be of another element from one member to the next, as the one that binds comes first. Outside metals each face has its own zero, its vacuum level, so a change of binding energy between faces includes that of their potentials, and spectra wouldn't show it as it stands. Members can differ in their site and coverage, and their own records have the known errors."], "members": [{"member": "amorphous SiO₂ with 4.1 OH per nm²", "note": "1s of C in pyrrole (which has no bond to the surface), bonded to H, N and C; counted from free pyrrole's C bonded to H, N and C; its sort is unchecked against measurements", "r²SCAN": -0.4, "HSE06": -0.4, "PBEsol": -0.47}, {"member": "dried amorphous SiO₂, with strained, exposed Si and 1.4 free OH per nm²", "note": "1s of C in pyrrole, bonded to H, N and C, and to Si of the surface; counted from free pyrrole's C bonded to H, N and C; its sort is unchecked against measurements", "r²SCAN": 1.33, "HSE06": 1.34, "PBEsol": 1.31}], "agreement": {"margin": 0.1, "all methods": {"on_each_member's_sign": {"agree": 2, "disagree": 0}, "on_each_pair's_order": {"agree": 1, "disagree": 0}}, "HSE06 against r²SCAN": {"on_each_member's_sign": {"agree": 2, "disagree": 0}, "on_each_pair's_order": {"agree": 1, "disagree": 0}, "mean_difference": 0.005, "mean_absolute_difference_as_percent_of_the_mean_size": 0.6, "mean_absolute_difference_in_changes_between_members_as_percent_of_their_mean_size": 0.6}, "PBEsol against r²SCAN": {"on_each_member's_sign": {"agree": 2, "disagree": 0}, "on_each_pair's_order": {"agree": 1, "disagree": 0}, "mean_difference": -0.045, "mean_absolute_difference_as_percent_of_the_mean_size": 5.2, "mean_absolute_difference_in_changes_between_members_as_percent_of_their_mean_size": 2.9}}}, {"quantity": "shift from free pyrrole's C bonded to H and 2 C, in eV", "methods_and_checks": ["Plane-wave PAW DFT in VASP 6.6.1, as the difference of total energies with and without a core hole, corrected on a surface for the hole's periodic images. Each functional takes the same structure, which r²SCAN+rVV10 in our DFT code relaxed, mostly from a learned potential's proposal. Each element's binding energies are tied to one measured line, so the functionals' agreement on their size shows little, and it's their changes between members that test them. The runs have a frozen core, and on our test molecules r²SCAN's 2p shifts of Al, Si, P and S were on average 6 to 7% larger than all-electron PySCF's, by up to 0.6 eV, and some metals' were off by as large a share or more. A small shift whose initial- and final-state parts nearly cancel can be off by a larger one. A member with unlike atoms of an element gives the sort that its note names. Unless the quantity names an element, that atom can be of another element from one member to the next, as the one that binds comes first. Outside metals each face has its own zero, its vacuum level, so a change of binding energy between faces includes that of their potentials, and spectra wouldn't show it as it stands. Members can differ in their site and coverage, and their own records have the known errors."], "members": [{"member": "amorphous SiO₂ with 4.1 OH per nm²", "note": "1s of C in pyrrole (which has no bond to the surface), bonded to H and 2 C; counted from free pyrrole's C bonded to H and 2 C; its sort is unchecked against measurements", "r²SCAN": -0.35, "HSE06": -0.36, "PBEsol": -0.41}, {"member": "dried amorphous SiO₂, with strained, exposed Si and 1.4 free OH per nm²", "note": "1s of C in pyrrole, bonded to H and 2 C; the mean of 1 at 1.51 and 1 at 1.69 in r²SCAN; counted from free pyrrole's C bonded to H and 2 C; its own record has a doubt; its sort is unchecked against measurements. At least one line's energy was slow to settle, probably as electrons drifted into a level that the hole pulls down, so every functional's value may include some or all of that transfer.", "r²SCAN": 1.6, "HSE06": 1.66, "PBEsol": 1.49}], "agreement": {"margin": 0.1, "all methods": {"on_each_member's_sign": {"agree": 2, "disagree": 0}, "on_each_pair's_order": {"agree": 1, "disagree": 0}}, "HSE06 against r²SCAN": {"on_each_member's_sign": {"agree": 2, "disagree": 0}, "on_each_pair's_order": {"agree": 1, "disagree": 0}, "mean_difference": 0.025, "mean_absolute_difference_as_percent_of_the_mean_size": 3.6, "mean_absolute_difference_in_changes_between_members_as_percent_of_their_mean_size": 3.6}, "PBEsol against r²SCAN": {"on_each_member's_sign": {"agree": 2, "disagree": 0}, "on_each_pair's_order": {"agree": 1, "disagree": 0}, "mean_difference": -0.085, "mean_absolute_difference_as_percent_of_the_mean_size": 8.7, "mean_absolute_difference_in_changes_between_members_as_percent_of_their_mean_size": 2.6}}}]}